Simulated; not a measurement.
{"series": "The ions of Mo(PF3)ₙ, in the gas", "what_changes": "the number of PF3 ligands, n", "about": "These values are gathered from the members' own records, and the series may have further members that aren't given here. A pair of members is compared in the methods that have both. The methods disagree on it if two put it in opposite orders, each by more than any stated margin, and it's otherwise too close to tell if one is within that margin. Signs are counted likewise. A percentage is null where the mean size is within the margin. Agreement between methods doesn't show that they're right.", "quantities": [{"quantity": "the vertical ionisation energy, in eV", "methods_and_checks": ["Single points in PySCF, in a triple-zeta basis with diffuse functions (quadruple zeta for CCSD(T)), on ωB97X-D3(BJ) structures, with a shared spin–orbit shift and, unless the value is vertical, zero-point energy. A member may never have been made. The check that follows covers only the members that are marked as within it. On 24 measured vertical ionisation energies of transition metals' compounds (d⁰ and d¹⁰ halides and oxides, metallocenes and two carbonyls), ωB97M-V is off by a mean of 0.22 eV (2.3%), which passes the limit of 5% that was set beforehand, as do its trends."], "members": [{"member": "Mo(PF3)", "note": "The septet of Mo(PF3) lies too close to its quintet to be sure of its spin.", "ωB97M-V": 6.7, "PBE0-D3(BJ)": 6.84, "r²SCAN-D4": 6.88, "B2GP-PLYP-D3(BJ)": 6.84, "CCSD(T)": 6.83}, {"member": "Mo(PF3)2", "note": "The singlet of Mo(PF3)2 lies too close to its triplet to be sure of its spin.", "ωB97M-V": 7.56, "PBE0-D3(BJ)": 7.62, "r²SCAN-D4": 7.63, "B2GP-PLYP-D3(BJ)": 7.84}, {"member": "Mo(PF3)3", "ωB97M-V": 8.72, "PBE0-D3(BJ)": 8.8, "r²SCAN-D4": 8.72, "B2GP-PLYP-D3(BJ)": 9.07}, {"member": "Mo(PF3)4", "ωB97M-V": 8.81, "PBE0-D3(BJ)": 8.89, "r²SCAN-D4": 8.81, "B2GP-PLYP-D3(BJ)": 9.16}, {"member": "Mo(PF3)5", "ωB97M-V": 9.0, "PBE0-D3(BJ)": 9.09, "r²SCAN-D4": 9.01, "B2GP-PLYP-D3(BJ)": 9.36}], "agreement": {"margin": 0.05, "all methods": {"on_each_member's_sign": {"agree": 5, "disagree": 0}, "on_each_pair's_order": {"agree": 10, "disagree": 0}}, "PBE0-D3(BJ) against ωB97M-V": {"on_each_member's_sign": {"agree": 5, "disagree": 0}, "on_each_pair's_order": {"agree": 10, "disagree": 0}, "mean_difference": 0.09, "mean_absolute_difference_as_percent_of_the_mean_size": 1.1, "mean_absolute_difference_in_changes_between_members_as_percent_of_their_mean_size": 2.9}, "r²SCAN-D4 against ωB97M-V": {"on_each_member's_sign": {"agree": 5, "disagree": 0}, "on_each_pair's_order": {"agree": 10, "disagree": 0}, "mean_difference": 0.052, "mean_absolute_difference_as_percent_of_the_mean_size": 0.6, "mean_absolute_difference_in_changes_between_members_as_percent_of_their_mean_size": 7.4}, "B2GP-PLYP-D3(BJ) against ωB97M-V": {"on_each_member's_sign": {"agree": 5, "disagree": 0}, "on_each_pair's_order": {"agree": 10, "disagree": 0}, "mean_difference": 0.296, "mean_absolute_difference_as_percent_of_the_mean_size": 3.6, "mean_absolute_difference_in_changes_between_members_as_percent_of_their_mean_size": 8.7}}}, {"quantity": "the adiabatic ionisation energy, in eV", "methods_and_checks": ["Single points in PySCF, in a triple-zeta basis with diffuse functions (quadruple zeta for CCSD(T)), on ωB97X-D3(BJ) structures, with a shared spin–orbit shift and, unless the value is vertical, zero-point energy. A member may never have been made. Each ion has the lowest form that any start reached. Other isomers weren't searched for, and may lie lower. The check that follows covers only the members that are marked as within it. On 23 measured adiabatic ionisation energies of transition metals' compounds (small oxides, carbonyls, Cp compounds and three monofluorides), ωB97M-V is off by a mean of 0.22 eV (2.9%), which passes the limit of 5% that was set beforehand, as do its trends."], "members": [{"member": "Mo(PF3)", "note": "The septet of Mo(PF3) lies too close to its quintet to be sure of its spin.", "ωB97M-V": 6.04, "PBE0-D3(BJ)": 6.21, "r²SCAN-D4": 6.33, "B2GP-PLYP-D3(BJ)": 6.16, "CCSD(T)": 6.14}, {"member": "Mo(PF3)2", "note": "The singlet of Mo(PF3)2 lies too close to its triplet to be sure of its spin. The quartet of Mo(PF3)2⁺ lies too close to its sextet to be sure of its spin.", "ωB97M-V": 6.66, "PBE0-D3(BJ)": 6.74, "r²SCAN-D4": 6.89, "B2GP-PLYP-D3(BJ)": 6.94}, {"member": "Mo(PF3)3", "ωB97M-V": 7.95, "PBE0-D3(BJ)": 8.1, "r²SCAN-D4": 8.11, "B2GP-PLYP-D3(BJ)": 8.35}, {"member": "Mo(PF3)4", "ωB97M-V": 8.06, "PBE0-D3(BJ)": 8.19, "r²SCAN-D4": 8.2, "B2GP-PLYP-D3(BJ)": 8.45}, {"member": "Mo(PF3)5", "ωB97M-V": 8.26, "PBE0-D3(BJ)": 8.38, "r²SCAN-D4": 8.38, "B2GP-PLYP-D3(BJ)": 8.64}], "agreement": {"margin": 0.05, "all methods": {"on_each_member's_sign": {"agree": 5, "disagree": 0}, "on_each_pair's_order": {"agree": 10, "disagree": 0}}, "PBE0-D3(BJ) against ωB97M-V": {"on_each_member's_sign": {"agree": 5, "disagree": 0}, "on_each_pair's_order": {"agree": 10, "disagree": 0}, "mean_difference": 0.13, "mean_absolute_difference_as_percent_of_the_mean_size": 1.8, "mean_absolute_difference_in_changes_between_members_as_percent_of_their_mean_size": 3.6}, "r²SCAN-D4 against ωB97M-V": {"on_each_member's_sign": {"agree": 5, "disagree": 0}, "on_each_pair's_order": {"agree": 10, "disagree": 0}, "mean_difference": 0.188, "mean_absolute_difference_as_percent_of_the_mean_size": 2.5, "mean_absolute_difference_in_changes_between_members_as_percent_of_their_mean_size": 7.4}, "B2GP-PLYP-D3(BJ) against ωB97M-V": {"on_each_member's_sign": {"agree": 5, "disagree": 0}, "on_each_pair's_order": {"agree": 10, "disagree": 0}, "mean_difference": 0.314, "mean_absolute_difference_as_percent_of_the_mean_size": 4.2, "mean_absolute_difference_in_changes_between_members_as_percent_of_their_mean_size": 11.5}}}, {"quantity": "the adiabatic electron affinity, in eV", "methods_and_checks": ["Single points in PySCF, in a triple-zeta basis with diffuse functions (quadruple zeta for CCSD(T)), on ωB97X-D3(BJ) structures, with a shared spin–orbit shift and, unless the value is vertical, zero-point energy. A member may never have been made. Each ion has the lowest form that any start reached. Other isomers weren't searched for, and may lie lower. The check that follows covers only the members that are marked as within it. On 36 measured adiabatic electron affinities of transition metals' compounds (mostly oxides and carbonyls, with only two halides), ωB97M-V is off by a mean of 0.20 eV (9.8%), which passes the limit of 12% that was set beforehand, as do its trends."], "members": [{"member": "Mo(PF3)", "note": "The methods disagree on the spin of Mo(PF3)⁻: the sextet is lower in PBE0-D3(BJ) and r²SCAN-D4, by up to 0.21 eV. The relaxed Mo(PF3)⁻ is taken as the quartet in every method. The septet of Mo(PF3) lies too close to its quintet to be sure of its spin. Its own record has more doubts.", "ωB97M-V": 1.02, "PBE0-D3(BJ)": 0.86, "r²SCAN-D4": 0.87, "B2GP-PLYP-D3(BJ)": 0.89, "CCSD(T)": 1.12}, {"member": "Mo(PF3)2", "note": "The singlet of Mo(PF3)2 lies too close to its triplet to be sure of its spin.", "ωB97M-V": 1.65, "PBE0-D3(BJ)": 1.78, "r²SCAN-D4": 1.87, "B2GP-PLYP-D3(BJ)": 1.89}, {"member": "Mo(PF3)3", "ωB97M-V": 1.69, "PBE0-D3(BJ)": 1.73, "r²SCAN-D4": 1.78, "B2GP-PLYP-D3(BJ)": 1.73}, {"member": "Mo(PF3)4", "ωB97M-V": 2.24, "PBE0-D3(BJ)": 2.32, "r²SCAN-D4": 2.37, "B2GP-PLYP-D3(BJ)": 2.36}, {"member": "Mo(PF3)5", "ωB97M-V": 2.63, "PBE0-D3(BJ)": 2.68, "r²SCAN-D4": 2.69, "B2GP-PLYP-D3(BJ)": 2.74}], "agreement": {"margin": 0.05, "all methods": {"on_each_member's_sign": {"agree": 5, "disagree": 0}, "on_each_pair's_order": {"agree": 9, "disagree": 0, "too_close_to_tell": 1}}, "PBE0-D3(BJ) against ωB97M-V": {"on_each_member's_sign": {"agree": 5, "disagree": 0}, "on_each_pair's_order": {"agree": 9, "disagree": 0, "too_close_to_tell": 1}, "mean_difference": 0.028, "mean_absolute_difference_as_percent_of_the_mean_size": 5.0, "mean_absolute_difference_in_changes_between_members_as_percent_of_their_mean_size": 16.3}, "r²SCAN-D4 against ωB97M-V": {"on_each_member's_sign": {"agree": 5, "disagree": 0}, "on_each_pair's_order": {"agree": 9, "disagree": 0, "too_close_to_tell": 1}, "mean_difference": 0.07, "mean_absolute_difference_as_percent_of_the_mean_size": 7.0, "mean_absolute_difference_in_changes_between_members_as_percent_of_their_mean_size": 21.3}, "B2GP-PLYP-D3(BJ) against ωB97M-V": {"on_each_member's_sign": {"agree": 5, "disagree": 0}, "on_each_pair's_order": {"agree": 9, "disagree": 0, "too_close_to_tell": 1}, "mean_difference": 0.076, "mean_absolute_difference_as_percent_of_the_mean_size": 6.9, "mean_absolute_difference_in_changes_between_members_as_percent_of_their_mean_size": 21.5}}}, {"quantity": "the peak of the total cross section for ionisation by electrons, in Å²", "methods_and_checks": ["The binary-encounter-Bethe (BEB) model, on PySCF's Hartree–Fock orbitals with its threshold moved to DFT's ionisation energy, or on G₀W₀'s levels from ωB97X-D3(BJ). Both have core potentials beyond Ne. On 1 measured peak cross section of a transition metal's compound, BEB on Hartree–Fock's levels is off by 0.30 Å² (2.0%), but that is too few to judge."], "members": [{"member": "Mo(PF3)", "note": "The septet of Mo(PF3) lies too close to its quintet to be sure of its spin.", "BEB on Hartree–Fock's levels": 11.2, "BEB on G₀W₀'s levels": 13.9}, {"member": "Mo(PF3)2", "note": "The singlet of Mo(PF3)2 lies too close to its triplet to be sure of its spin.", "BEB on Hartree–Fock's levels": 15.9, "BEB on G₀W₀'s levels": 19.3}, {"member": "Mo(PF3)3", "BEB on Hartree–Fock's levels": 20.3, "BEB on G₀W₀'s levels": 24.3}, {"member": "Mo(PF3)4", "BEB on Hartree–Fock's levels": 24.5, "BEB on G₀W₀'s levels": 29.5}, {"member": "Mo(PF3)5", "BEB on Hartree–Fock's levels": 28.9, "BEB on G₀W₀'s levels": 34.8}], "agreement": {"BEB on G₀W₀'s levels against BEB on Hartree–Fock's levels": {"on_each_member's_sign": {"agree": 5, "disagree": 0}, "on_each_pair's_order": {"agree": 10, "disagree": 0}, "mean_difference": 4.2, "mean_absolute_difference_as_percent_of_the_mean_size": 20.8, "mean_absolute_difference_in_changes_between_members_as_percent_of_their_mean_size": 18.2}}}, {"quantity": "the mean static electronic polarisability, in Å³", "methods_and_checks": ["ωB97M-V without its VV10 term, in PySCF, with all electrons in x2c-TZVPPall and diffuse functions. The polarisability is the electronic part alone, from the dipole in small static fields. The check that follows covers only the members that are marked as within it. On 16 measured polarisabilities (of hydrides, halides, three metallocenes and OsO4), ωB97M-V is off by a mean of 0.31 Å³ (3.6%), which passes the limit of 6% that was set beforehand, as do its trends."], "members": [{"member": "Mo(PF3)", "note": "The septet of Mo(PF3) lies too close to its quintet to be sure of its spin.", "ωB97M-V": 13.3}, {"member": "Mo(PF3)2", "note": "The singlet of Mo(PF3)2 lies too close to its triplet to be sure of its spin.", "ωB97M-V": 14.5}, {"member": "Mo(PF3)3", "ωB97M-V": 16.3}, {"member": "Mo(PF3)4", "ωB97M-V": 20.5}, {"member": "Mo(PF3)5", "ωB97M-V": 24.0}]}]}